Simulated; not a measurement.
{"formula": "La6InGa", "space_group": "P4/mmm", "property": "Bader charges", "method": {"name": "r²SCAN, with Bader's analysis of the density", "program": "our DFT code", "known_error": "In our tests on over 100 crystals, our DFT code's and VASP's mean charges of an element differed by 0.01 e in the median, and by about 0.3 e at most, in perchlorates, where our DFT code's match a calculation with all the electrons."}, "notes": ["Sites are numbered by element in the order of the structure's list, and are given only where an element's atoms differ by 0.05 e or more.", "A Bader charge is not an oxidation state: in a salt it's usually smaller, and in an alloy it also counts how the atoms share the space.", "Our own script averages the atoms' charges, and gives any maximum of the density on a bond between two like atoms of a non-metal or metalloid to those atoms.", "Electrons between the atoms, as in an electride, count as an atom's unless the density has a maximum there."], "caution": "The crystal's structure or ground state is in some doubt; see the notes after the results.", "values": {"mean_charges_e": {"La": 0.56, "In": -1.71, "Ga": -1.68}, "charges_of_unlike_sites_e": {"La1": 0.64, "La2": 0.49, "La3": 0.57}, "mean_basin_volumes_Å3": {"La": 29.3, "In": 40.2, "Ga": 35.3}}, "structure": {"cell": {"a": 5.012, "c": 10.008}, "sites": [["La", "1a", 0, 0, 0], ["La", "1b", 0, 0, 0.5], ["La", "4i", 0, 0.5, 0.2574], ["In", "1c", 0.5, 0.5, 0], ["Ga", "1d", 0.5, 0.5, 0.5]], "relaxed_in": "r²SCAN", "starting_structure": "a calculated one from the Alexandria database"}, "ground_state": {"method": "r²SCAN", "program": "our DFT code", "energy_above_hull_meV_per_atom": 41, "magnetic_order": "ferromagnetic", "kind_of_order_is_decided_in_this_method": false}, "notes_on_the_results": {"notes": ["The remaining notes are on the crystal's structure and ground state.", "The magnetic order is undecided, since the lowest states are too close to rank with confidence. DFT often gives a metal weak moments that the real one lacks, so this one's may not be real."]}, "run_times": {"this_property": ["Our DFT code, r²SCAN single point with Bader charges (8 atoms, 384 k-points, spin-polarised): 76 s on 4 vCPUs (AMD EPYC)."]}}